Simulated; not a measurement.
{"formula": "BiTiGeO6", "space_group": "P-31c", "property": "orbital make-up of the electronic states", "method": {"name": "r²SCAN, with Löwdin's projections of the states", "program": "our DFT code", "known_error": "In our tests on 61 crystals, our DFT code and VASP agreed within 0.05 eV on a centre and 1 point on a share nine times in ten, but another choice of orbitals often changes a share by 10 to 60% of itself, and typically moves a centre by 0.1 eV, or by 0.3 for an early metal's d and 0.7 for a metal's p."}, "notes": ["Our DFT code projects the states on free atoms' orbitals, made orthogonal by Löwdin's method, and our own script averages over energy, so counts and shares are approximate.", "A shell's centre is the mean energy of the middle 80% of its filled states, over all its element's atoms, and its marks are the means around their 10% and 90% points. Its count includes its share of the bonds, so a formally empty shell has one too.", "What a shell has below the lowest energy that is counted, as in the 2s bands of N, O and F, is left out, so its count can be short.", "Energies are from the Fermi level, and states are counted down to −12 eV, or −17 for Bi 6s and Ge 4s. A shell may have gaps between its marks, so its centre is a mean and needn't be a level. Weight in a distant band can pull a mark far out, and the centre too.", "Densities of states are of both spins, and are converged to about 5%, except beside narrow peaks and in dips. Those at the Fermi level are averaged over about 0.1 eV, so beside a steep edge they take in its tail.", "The rest of the states lies in shells that aren't named, such as most elements' outer s, or in no orbital, as between the atoms. Most metals' empty p shells aren't projected on, so their neighbours' counts and shares take in part of that weight.", "These states are calculated without spin–orbit coupling, which would split Bi 6p."], "values": {"filled_shells": {"Bi 6s": {"electrons_per_atom": 1.5, "centre_eV": -8.75, "lower_mark_eV": -10.4, "upper_mark_eV": -0.9}, "Bi 6p": {"electrons_per_atom": 1.2, "centre_eV": -4.7, "lower_mark_eV": -6.7, "upper_mark_eV": -2.7}, "Ti 3d": {"electrons_per_atom": 1.9, "centre_eV": -3.76, "lower_mark_eV": -6.0, "upper_mark_eV": -1.7}, "Ge 4s": {"electrons_per_atom": 0.5, "centre_eV": -7.88, "lower_mark_eV": -9.5, "upper_mark_eV": -5.7}, "Ge 4p": {"electrons_per_atom": 0.9, "centre_eV": -5.16, "lower_mark_eV": -6.1, "upper_mark_eV": -3.2}, "O 2p": {"electrons_per_atom": 4.9, "centre_eV": -3.15, "lower_mark_eV": -6.2, "upper_mark_eV": -1.3}}, "states_at_the_fermi_level_per_eV_per_atom": 0.28, "mean_states_per_eV_per_atom_in_ranges_from_the_fermi_level": {"−1.5 to 0 eV": 0.37, "−0.3 to 0 eV": 0.24, "0 to 0.3 eV": 0.27, "0 to 1.5 eV": 0.074}, "shares_at_the_fermi_level_percent": {"O 2p": 66, "Bi 6s": 21, "Ti 3d": 6, "Ge 4p": 1, "Bi 6p": 1, "the rest": 5}, "states_at_the_fermi_level_per_eV_per_atom_of_its_element": {"Bi 6s": 0.55, "Bi 6p": 0.02, "Ti 3d": 0.15, "Ge 4s": 0.007, "Ge 4p": 0.03, "O 2p": 0.28}}, "structure": {"cell": {"a": 5.072, "c": 9.393}, "sites": [["Bi", "2b", 0, 0, 0], ["Ti", "2c", "1/3", "2/3", 0.25], ["Ge", "2d", "2/3", "1/3", 0.25], ["O", "12i", 0.0097, 0.3707, 0.6397]], "relaxed_in": "r²SCAN", "starting_structure": "a calculated one from the Alexandria database"}, "ground_state": {"method": "r²SCAN", "program": "our DFT code", "energy_above_hull_meV_per_atom": 85, "magnetic_order": "none"}, "notes_on_the_results": {"notes": ["Within 1.5 eV of the Fermi level the density of states, per eV and atom and averaged over about 0.1 eV, is highest (1.03) at −1.15 eV. Within 1.5 eV of the Fermi level it is lowest (0.000) at the upper end of that range."]}, "run_times": {"this_property": ["Our DFT code, r²SCAN single point with density of states (18 atoms, 256 k-points, 1,575-point k-mesh for the density of states): 30 s on 16 vCPUs (AMD EPYC)."]}}